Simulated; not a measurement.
{"formula": "BaSrTeS", "space_group": "R3m", "property": "piezoelectric response", "method": {"name": "r²SCAN+rVV10, from the Berry phases and stresses of strained cells, the Born charges and the vibrations at Γ, at 0 K, with the response to a field in r²SCAN", "program": "dft", "known_error": "In our tests of r²SCAN on three crystals like wurtzite, d₃₃ was 2 to 20% from the measured one, and a soft crystal's coefficients, or those whose electrons' and atoms' parts largely cancel, can be much further off."}, "notes": ["The coefficients are the independent ones of one domain, in Voigt's notation, with x along a and y in the plane of a and b. e is for a held strain, and d for a free crystal. Both change sign in the inverted crystal.", "The values leave out spin–orbit coupling.", "The remaining notes are on the crystal's structure and ground state.", "The gap in r²SCAN+rVV10 is typically 20 to 30% too narrow, by our tests.", "With spin–orbit coupling a gap in r²SCAN+rVV10 is usually too narrow, so it needn't be nearer the real one than the gap without."], "structure": {"cell": {"a": 4.596, "c": 22.72}, "sites": [["Ba", "3a", 0, 0, 0], ["Sr", "3a", 0, 0, 0.4846], ["Te", "3a", 0, 0, 0.2372], ["S", "3a", 0, 0, 0.7459]], "relaxed_in": "r²SCAN+rVV10", "starting_structure": "a calculated one from the Alexandria database"}, "values": {"largest_longitudinal_e_C_per_m2": 0.14, "largest_longitudinal_d_pC_per_N": 1.9, "largest_shear_d_pC_per_N": 3.1, "size_of_hydrostatic_d_pC_per_N": 1.2, "largest_longitudinal_g_mV_m_per_N": 18.5, "largest_thickness_coupling_k2_percent": 0.2, "largest_shear_thickness_coupling_k2_percent": 0.3, "largest_clamped_film_e31f_C_per_m2": 0.09, "largest_harvesting_figure_GPa": 0.08, "e_C_per_m2": {"e15": 0.08, "e22": -0.08, "e31": 0.08, "e33": -0.01}, "d_pC_per_N": {"d15": 1.6, "d22": -1.3, "d31": 1.3, "d33": -1.4}, "elastic_constants_GPa": {"C11": 70.2, "C12": 22.6, "C13": 29.6, "C33": 65.1, "C44": 33.7, "C14": 10.3}}, "ground_state": {"method": "r²SCAN+rVV10", "program": "dft", "energy_above_hull_meV_per_atom": 75, "magnetic_order": "none"}, "notes_on_the_results": {"notes": ["The longitudinal e is largest in size along (x, y, z) = (0.00, −0.90, 0.44), at +0.14 C/m². Of that, −0.01 comes from the electrons with the atoms held, and +0.15 from the atoms' shifts, to which the vibration at 159 cm⁻¹ (88% S, by kinetic energy) gives +0.14.", "A plate's most nearly longitudinal thickness vibration has a coupling k² of up to 0.2%, with the plate's normal along (x, y, z) = (0.00, −0.93, 0.36). Along it, the static permittivity with the cell held is 11.5, and the stiffness against stretching is 88 GPa. A shear thickness vibration's k² is up to 0.3%, with the normal along a. Its motion is along (x, y, z) = (0.00, 0.53, 0.85), with an e of 0.11 C/m² in size and a stiffness at zero field of 40.2 GPa. The static permittivity along that normal is 11.5.", "In a film that its substrate holds in the plane, the transverse coefficient e₃₁,f, which is the charge on its faces for a stretch in the plane, is up to 0.09 C/m² in size, with the film's normal along (x, y, z) = (0.00, 0.31, 0.95). With that normal, e₃₁,f is +0.09 C/m² for a stretch along (x, y, z) = (1.00, 0.00, 0.00), against +0.05 for one across that. Of the +0.09, −0.01 comes from the electrons with the atoms held, and +0.10 from the atoms' shifts. The harvesting figure e₃₁,f²/ε is up to 0.08 GPa, with the normal along (x, y, z) = (0.00, 0.30, 0.95), where the film's relative permittivity is 11.4.", "In size, the largest longitudinal d is 1.9 pC/N, along (x, y, z) = (0.00, −0.94, 0.35). The largest voltage coefficient g of a plate with electrodes on its faces, which is d over the free crystal's permittivity, both along its normal, is 18.5 mV m/N, along (x, y, z) = (0.00, −0.93, 0.36). The largest shear coefficient of any cut is 3.1 pC/N in size, with the field along (x, y, z) = (0.00, −0.58, 0.81), and the shear in a plane that contains the field. The hydrostatic coefficient, which is the polarisation that an equal pressure on all sides gives, is 1.2 pC/N in size. For a field along the polar axis, in whichever sense gives the larger result, the least of the three principal strain coefficients is −1.3 pC/N."]}, "run_times": {"this_property": ["r²SCAN+rVV10 finite-difference Γ-point phonons with their ground state (4 atoms, 108 k-points): 15 s on 16 vCPUs (Intel Xeon).", "r²SCAN DFPT permittivity and Born charges with their ground state (4 atoms, 108 k-points, further k-points of its own for the field's response): 42 s on 4 vCPUs (Intel Xeon).", "r²SCAN+rVV10 single point with Berry-phase polarisation, 5 runs (4 atoms, 6×6×6 k-mesh): 11 to 15 s each on 4 vCPUs (Intel Xeon), summing to 69 s.", "Together these used 11 vCPU-minutes."]}}